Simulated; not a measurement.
{"formula": "EuCu5Al7", "space_group": "Imm2", "property": "relaxed structure and formation energy", "method": {"name": "r²SCAN", "program": "dft", "known_error": "On alloys and other crystals with few anions or none in our tests, it missed measured formation enthalpies by 0.05 eV per atom and volumes by 1.5% on average. Its competing phases and elements may have used any of our builds. Put on one zero, their energies agreed within 0.13 meV per atom in nine of ten, but about one magnetic run in fifty ended in another state."}, "notes": ["A learned potential took the relaxation's first steps, and DFT finished it. No distortion of lower symmetry was looked for, except any that an order of spins or orbitals brings, so the crystal may be unstable against one.", "The hull is built from a list of measured and predicted phases of these elements, in the same method. Most of those were relaxed by a learned potential and then loosely by DFT, which in a few left the potential's cell as it was.", "In our tests the cohesive energies of 22 transition metals missed by 0.4 eV per atom on average, and a compound carries its elements' errors in proportion.", "The states at the Fermi level are averaged over about 0.1 eV.", "A label such as Cu1 counts that element's sites, in the structure's order.", "Our list of phases has no other structure of this formula, so none was compared.", "r²SCAN puts Eu's filled 4f levels too high, which narrows the gap of a compound of divalent Eu or closes it, and its volume can be 5% too small. It also binds trivalent Eu too weakly, by about 0.6 eV for each Eu atom beyond its usual error, in our test against measurement.", "r²SCAN can choose the wrong magnetic order in a metal."], "values": {"formation_energy_eV_per_atom": -0.337, "energy_above_hull_meV_per_atom": 0, "cohesive_energy_eV_per_atom": 3.94, "band_gap_eV": 0.0, "states_at_fermi_level_per_eV_per_atom": 0.29, "unenhanced_sommerfeld_coefficient_mJ_per_K2_per_mol_of_atoms": 0.69, "density_g_per_cm3": 5.67, "volume_Å3_per_atom": 14.85, "magnetic_order": "antiferromagnetic", "kind_of_order_is_decided_in_this_method": true, "net_moment_μB_per_formula_unit": 0.0, "dimensions_of_bonding": 3, "is_polar": true, "nearest_neighbours_Å": {"Cu–Al": 2.5, "Cu–Cu": 2.52, "Al–Al": 2.64, "Eu–Al": 3.0}, "neighbours": {"Eu": "10 Al at 3.00 to 3.22 Å and 10 Cu (2 at 3.22, 4 at 3.32 and 4 at 3.35 Å)", "Cu1": "4 Cu at 2.55 Å, 6 Al (2 at 2.64, 2 at 2.69 and 2 at 2.73 Å) and 2 Eu at 3.22 Å [distorted icosahedron]", "Cu2": "7 Al at 2.50 to 2.72 Å, 3 Cu (1 at 2.52 and 2 at 2.55 Å) and 2 Eu at 3.32 and 3.35 Å [icosahedron]", "Al1": "9 Al (5 at 2.65 to 2.80 and 4 at 3.17 Å), 4 Cu at 2.67 Å and 1 Eu at 3.05 Å", "Al2": "7 Al (1 at 2.65, 2 at 2.87 and 4 at 3.13 Å), 6 Cu (4 at 2.67 and 2 at 2.73 Å) and 1 Eu at 3.00 Å", "Al3": "4 Cu at 2.52 Å, 6 Al (2 at 2.75, 2 at 2.76 and 2 at 2.77 Å) and 2 Eu at 3.22 Å [distorted icosahedron]", "Al4": "5 Cu (2 at 2.50, 2 at 2.57 and 1 at 2.69 Å), 5 Al (1 at 2.76, 3 at 2.80 and 1 at 2.87 Å) and 2 Eu at 3.15 Å [distorted icosahedron]", "Al5": "5 Cu (2 at 2.60, 1 at 2.64 and 2 at 2.72 Å), 8 Al at 2.64 to 3.17 Å and 1 Eu at 3.06 Å"}, "lowest_mixture_of_other_formulas": [{"formula": "EuCu4Al8", "space_group": "I4/mmm", "share_of_atoms": 0.5, "formation_energy_eV_per_atom": -0.323, "structure_is_from": "the Materials Project"}, {"formula": "EuCu6Al6", "space_group": "Immm", "share_of_atoms": 0.5, "formation_energy_eV_per_atom": -0.328, "structure_is_by_analogy": true}], "energy_above_that_mixture_meV_per_atom": -11}, "structure": {"cell": {"a": 5.067, "b": 8.756, "c": 8.7}, "sites": [["Eu", "2a", 0, 0, 0], ["Cu", "2b", 0, 0.5, 0.2712], ["Cu", "8e", 0.2486, 0.252, 0.7494], ["Al", "2a", 0, 0, 0.3509], ["Al", "2a", 0, 0, 0.655], ["Al", "2b", 0, 0.5, 0.7286], ["Al", "4d", 0, 0.2868, 0.4942], ["Al", "4d", 0, 0.349, 0.009]], "relaxed_in": "r²SCAN", "before_relaxation": {"source": "a guess, made by putting other elements into another crystal's structure, and relaxing or resizing it with learned potentials", "space_group": "Imm2", "cell": {"a": 5.078, "b": 8.747, "c": 8.685}, "sites": [["Eu", "2a", 0, 0, 0], ["Cu", "2b", 0, 0.5, 0.2694], ["Cu", "8e", 0.2486, 0.2518, 0.7507], ["Al", "2a", 0, 0, 0.3515], ["Al", "2a", 0, 0, 0.6547], ["Al", "2b", 0, 0.5, 0.7288], ["Al", "4d", 0, 0.2874, 0.4949], ["Al", "4d", 0, 0.3489, 0.0089]]}}, "notes_on_the_results": {"notes": ["The formation energy is relative to distorted bcc Eu (antiferromagnetic in r²SCAN), fcc Cu and fcc Al.", "The relaxed crystal is itself among the listed phases, one built by analogy with a form of YCu₅Al₇."]}, "run_times": {"relaxation_and_ground_state": ["The learned potential PET-OMat, first guess at the structure, which DFT may not use (13 atoms): 12 s on 4 vCPUs (AMD EPYC).", "r²SCAN single point (13 atoms, 45 k-points, spin-polarised): 22 s on 4 vCPUs (Intel Xeon).", "r²SCAN single point, 7 runs (spin-polarised): from 19 s (13 atoms, 256 k-points, light settings) to 2.1 min (26 atoms, 288 k-points) on 16 vCPUs (Intel Xeon), summing to 6.1 min.", "r²SCAN relaxation, 3 runs (spin-polarised, 4 steps): from 25 s (13 atoms, 180 k-points) to 2.6 min (26 atoms, 288 k-points) on 16 vCPUs (Intel Xeon), summing to 3.8 min.", "r²SCAN single point with band energies (26 atoms, 288 k-points, bands at 191 k-points, spin-polarised): 4.2 min on 16 vCPUs (Intel Xeon).", "Together these used 3.8 vCPU-hours."]}}